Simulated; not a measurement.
{"formula": "AgCo5S8", "space_group": "F-43m", "property": "electric field gradients and quadrupole couplings", "method": {"name": "r²SCAN", "program": "dft", "known_error": "In our tests on 74 crystals, none a known magnet or with a U, 83 quadrupole couplings lay typically 10% from the measured ones, but small ones can be far off, and in four salts with nearly degenerate d orbitals Fe's Mössbauer splittings were mostly 1.6 to 3 times too large."}, "notes": ["The gradients are for atoms at rest. Vzz is the tensor's principal value of largest size. A coupling is the size of eQVzz/h, for the isotope's tabulated quadrupole moment Q (Stone, IAEA, INDC(NDS)-0833, 2021). A site's number counts its element's sites in the structure's order.", "The gradients are those of the magnetic state, whose order, uneven filling of the orbitals or slight distortion can give a site a gradient or an asymmetry that the structure's symmetry forbids. Where it makes a site's atoms differ, the largest is given. An NQR line leaves out the hyperfine field of that order, which would split it.", "The remaining notes are on the crystal's structure and ground state.", "Without a U, r²SCAN can turn an insulating sulfide or selenide with moments into a metal, as r²SCAN did GaV₄S₈ in our tests, though most such metals had no gap in HSE06 either.", "r²SCAN can give a metal moments that are too large, or that the real one lacks, and can choose the wrong order."], "caution": "Some of these results are doubtful; see the notes after them.", "structure": {"cell": {"a": 9.583}, "sites": [["Ag", "4a", 0, 0, 0], ["Co", "4c", 0.25, 0.25, 0.25], ["Co", "16e", 0.6262, 0.6262, 0.6262], ["S", "16e", 0.3865, 0.3865, 0.3865], ["S", "16e", 0.8566, 0.8566, 0.8566]], "relaxed_in": "r²SCAN", "starting_structure": "a guess, made by putting other elements into a known structure and scaling its cell"}, "values": {"sites": {"Ag": {"Vzz_1e21_V_per_m2": 0.0}, "Co1": {"Vzz_1e21_V_per_m2": 0.0}, "Co2": {"Vzz_1e21_V_per_m2": -1.51, "asymmetry": 0.0, "Vzz_axis": "along ⟨111⟩", "isotope": "59Co", "quadrupole_coupling_size_MHz": 15.4, "highest_NQR_line_MHz": 3.29}, "S1": {"Vzz_1e21_V_per_m2": 1.37, "asymmetry": 0.0, "isotope": "33S", "quadrupole_coupling_size_MHz": 2.3, "highest_NQR_line_MHz": 1.15}, "S2": {"Vzz_1e21_V_per_m2": 0.5, "asymmetry": 0.0, "isotope": "33S", "quadrupole_coupling_size_MHz": 0.839, "highest_NQR_line_MHz": 0.419}}}, "ground_state": {"method": "r²SCAN", "program": "dft", "energy_above_hull_meV_per_atom": 20, "magnetic_order": "ferromagnetic"}, "notes_on_the_results": {"notes": ["By Löwdin's projections, Co2's d orbitals hold 7.76 electrons, and dxy + dx²−y² − (dxz + dyz)/2 − dz² is +0.01, with z along the axis of Vzz. These counts move charge from anions to cations, so they compare only between sites with like neighbours, and to about 0.03 electron. A positive imbalance makes Vzz more positive, but uneven p orbitals, which aren't counted, often outweigh it.", "At S1 and S2, a coarser mesh of k-points may change the gradient by up to a quarter, or by 0.04 × 10²¹ V/m² where it is small.", "The remaining notes are on the crystal's structure and ground state.", "The Co ions lie on a symmetry axis and, by a rough count from the net moment, may have their d level partly filled. Uniform strains that split it led to no clearly lower state, but no run started from a Jahn–Teller distortion that alternates from ion to ion. So r²SCAN could have missed a gap that needs such a distortion, or an order of the orbitals or charges."]}, "run_times": {"this_property": ["r²SCAN single point with electric field gradients (14 atoms, 1,024 k-points, spin-polarised): 35 s on 16 vCPUs (AMD EPYC).", "r²SCAN single point with electric field gradients (14 atoms, 432 k-points, spin-polarised): 63 s on 4 vCPUs (AMD EPYC).", "r²SCAN single point (14 atoms, 8×8×8 k-mesh, spin-polarised): 36 s on 16 vCPUs (AMD EPYC).", "Together these used 23 vCPU-minutes."]}}